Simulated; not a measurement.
{"formula": "NiRhPt", "space_group": "Cmcm", "property": "plasma frequency and Fermi velocity", "method": {"name": "r²SCAN", "program": "The DFT code and BoltzTraP2 26.3.1", "known_error": "In our tests on 28 metals, its plasma frequencies missed the measured ones by 13% in the median and were mostly too high, most of all in the magnets Fe and FeSn, at 1.7 and 2.6 times the measured."}, "notes": ["BoltzTraP2 interpolated the bands from 2892 irreducible k-points. The sums over the Fermi surface are at 300 K, without spin–orbit coupling. The plasma frequency is Drude's, unscreened. All electrons are taken to have one mean free path λ, which isn't calculated. Correlations that make electrons heavier are left out.", "These are the figures of the magnetic order that is given, and can change much with that order.", "The remaining notes are on the crystal's structure and ground state.", "The magnetic orders were compared without spin–orbit coupling, which is strong on Rh, and can change which is lowest.", "r²SCAN can give a metal moments that are too large, or that the real one lacks, and can choose the wrong order."], "values": {"plasma_frequency_eV": 6.19, "rms_fermi_velocity_1e5_m_per_s": 4.32, "resistivity_times_mean_free_path_1e-16_ohm_m2": 6.7, "lowest_plasma_frequency_eV": 5.27, "highest_plasma_frequency_eV": 6.75, "resistivity_times_mean_free_path_along_best_axis_1e-16_ohm_m2": 5.6, "resistivity_times_mean_free_path_along_worst_axis_1e-16_ohm_m2": 9.08, "spin_polarisation_of_current_percent": 17}, "structure": {"cell": {"a": 3.818, "b": 11.048, "c": 3.813}, "sites": [["Ni", "4c", 0, 0.2485, 0.25], ["Rh", "4c", 0, 0.591, 0.25], ["Pt", "4c", 0, 0.9085, 0.25]], "relaxed_in": "r²SCAN", "starting_structure": "a calculated one from the Alexandria database"}, "ground_state": {"method": "r²SCAN", "program": "dft", "energy_above_hull_meV_per_atom": 39, "magnetic_order": "ferromagnetic"}, "notes_on_the_results": {"notes": ["The plasma frequency is 6.75 eV along c, 6.44 along a and 5.27 along b, with a root mean square of 6.19.", "The resistivity times λ is 5.60 × 10⁻¹⁶ Ω m² along c, 6.29 along a and 9.08 along b, with a harmonic mean of 6.70.", "The mean plasma frequency is 4.72 eV for the majority spin and 4.00 eV for the minority spin, which add in squares. In these sums the two spins have 0.28 and 0.77 states per eV and atom, with root-mean-square velocities of 6.42 and 3.25 × 10⁵ m/s. With one relaxation time, the current's spin polarisation is 17%, in favour of the majority spin."]}, "run_times": {"this_property": ["r²SCAN single point with band energies, 12 runs (6 atoms, 1,280 k-points, spin-polarised): from 27 s (bands at 320 k-points) to 52 s (bands at 578 k-points) on 16 vCPUs (Intel Xeon), summing to 7.0 min.", "BoltzTraP2, band interpolation and Boltzmann transport, 4 runs (6 atoms, 21 bands): from 18 s (156 irreducible k-points) to 2.3 min (2,892 irreducible k-points) on 4 vCPUs (AMD EPYC), summing to 3.4 min.", "Together these used 2.1 vCPU-hours."]}}